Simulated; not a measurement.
{"formula": "Hf2Ni12P7", "space_group": "P-6", "property": "vacancy", "of": {"defect": "Hf vacancy", "site": ["Hf", "1d", "1/3", "2/3", 0.5], "charge": 0}, "method": {"name": "r²SCAN supercell, relaxed in a fixed cell", "program": "dft", "known_error": "In 25 pure metals the vacancy's energy was 0.3 eV from the measured one on average and up to 1.1 eV off; no alloy or metallic compound was checked, and of magnetic compounds only two oxides, whose O vacancies were 0.3 and 0.9 eV too high."}, "notes": ["It is in a supercell of 63 atoms that repeats every 9.6 Å.", "In the compound the chemical potential of Hf is at most its element's, and wherever it is lower, the vacancy costs less by as much.", "An element's sites are numbered in the order in which the structure lists them.", "The values leave out spin–orbit coupling."], "values": {"formation_energy_with_its_atom_put_in_its_element_eV": 2.59, "the_same_with_no_atom_moved_eV": 2.73, "element_as": "hcp Hf (space group P6_3/mmc)", "change_of_net_moment_muB": 0.0}, "structure": {"cell": {"a": 8.929, "c": 3.55}, "sites": [["Hf", "1a", 0, 0, 0], ["Hf", "1d", "1/3", "2/3", 0.5], ["Ni", "3j", 0.1018, 0.3966, 0], ["Ni", "3j", 0.3896, 0.2139, 0], ["Ni", "3k", 0.0543, 0.7704, 0.5], ["Ni", "3k", 0.5385, 0.1134, 0.5], ["P", "1e", "2/3", "1/3", 0], ["P", "3j", 0.0798, 0.6272, 0], ["P", "3k", 0.2555, 0.0426, 0.5]], "relaxed_in": "r²SCAN", "starting_structure": "a calculated one from the Materials Cloud three-dimensional crystals database, as copied in the data set Massive Atomic Diversity"}, "ground_state": {"method": "r²SCAN", "program": "dft", "energy_above_hull_meV_per_atom": 0, "magnetic_order": "none"}, "notes_on_the_results": {"notes": ["Of the sites that DFT relaxed, the cheapest is Hf2.", "Relaxing moves the nearest atoms: 6 P by 0.04 Å inwards; 9 Ni by 0.02 Å outwards.", "A learned potential (PET-OMat) gave DFT its first guesses, and found no other low minimum by pushing the atoms around this vacancy. Also relaxed: Hf1, 0.30 eV higher (its largest move is Hf's 0.04 Å). That comparison is only on the relaxation's coarser k-points."]}, "run_times": {"this_property": ["The learned potential PET-OMat, relaxations of a supercell with a vacancy (62 atoms, 2 defect positions): 38 s on 16 vCPUs (AMD EPYC).", "r²SCAN relaxation in a fixed cell, 3 runs (3×3×3 k-mesh, 4 steps): from 40 s (62 atoms) to 80 s (63 atoms) on 16 vCPUs (AMD EPYC), summing to 2.7 min.", "r²SCAN single point, 8 runs: from 25 s (62 atoms, 3×3×3 k-mesh) to 2.3 min (62 atoms, 6×6×6 k-mesh) on 16 vCPUs (AMD EPYC), summing to 8.3 min.", "r²SCAN single point (21 atoms, 81 k-points): 23 s on 4 vCPUs (AMD EPYC).", "Together these used 3.1 vCPU-hours.", "Its runs, timed or not, include those on the perfect crystal, but not any shared ones behind its element's energy."]}}